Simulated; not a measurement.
{"formula": "Ti2MnIr2AuGa2", "space_group": "Pmm2", "property": "Mössbauer parameters", "of": {"nucleus": "193Ir"}, "method": {"name": "r²SCAN", "program": "dft", "known_error": "These runs use the DFT code's usual PAW data, as the ground state did."}, "notes": ["The hyperfine field rests on the calculated magnetic order, leaves out its orbital and dipolar parts, which can be as large, and isn't given as a value. It has hardly been tested at this nucleus, and may be several times off.", "Spin–orbit coupling is left out, which can move the gradients at and beside Ir and Au. In our tests it moved some heavy elements' by next to nothing, and Bi's in Bi₂Se₃ by over half.", "The gradients are those of the magnetic state, whose order, uneven filling of the orbitals or slight distortion can give a site a gradient or an asymmetry that the structure's symmetry forbids.", "Where the asymmetry is near 1, the signs and Vzz's axis say little.", "The remaining notes are on the crystal's structure and ground state.", "r²SCAN can give a metal moments that are too large, or that the real one lacks, and can choose the wrong order."], "structure": {"cell": {"a": 3.867, "b": 4.108, "c": 7.446}, "sites": [["Ti", "1a", 0, 0, 0], ["Ti", "1d", 0.5, 0.5, 0.492], ["Mn", "1b", 0, 0.5, 0.2498], ["Ir", "1b", 0, 0.5, 0.7698], ["Ir", "1c", 0.5, 0, 0.2302], ["Au", "1c", 0.5, 0, 0.7313], ["Ga", "1a", 0, 0, 0.4746], ["Ga", "1d", 0.5, 0.5, 0.0088]], "relaxed_in": "r²SCAN", "starting_structure": "a calculated one from the Open Quantum Materials Database"}, "values": {"sites": {"Ir1": {"isomer_shift_mm_per_s": -0.24, "quadrupole_splitting_mm_per_s": 0.57, "Vzz_1e21_V_per_m2": 3.67, "asymmetry": 0.31, "Vzz_axis": "along b", "contact_hyperfine_field_T": null}, "Ir2": {"isomer_shift_mm_per_s": 0.77, "quadrupole_splitting_mm_per_s": -0.77, "Vzz_1e21_V_per_m2": -4.52, "asymmetry": 0.82, "Vzz_axis": "along b", "contact_hyperfine_field_T": null}}, "mean_isomer_shift_mm_per_s": 0.27}, "ground_state": {"method": "r²SCAN", "program": "dft", "energy_above_hull_meV_per_atom": 150, "magnetic_order": "antiferromagnetic"}, "notes_on_the_results": {"notes": ["The parameters are for atoms at rest. Velocities are for the γ ray of 73 keV. The splitting has the sign of eQVzz, for the ground level's tabulated quadrupole moment Q of +751 mb (Stone, IAEA, INDC(NDS)-0833, 2021). A site's number counts its element's sites in the structure's order.", "At Ir1 the calculation gives a contact hyperfine field of size 9.8 T.", "At Ir2 the calculation gives a contact hyperfine field of zero.", "By Löwdin's projections in the DFT code, Ir1's d orbitals hold 8.13 electrons, and dxy + dx²−y² − (dxz + dyz)/2 − dz² is −0.01, with z along the axis of Vzz; Ir2's d orbitals hold 8.05 electrons, and dxy + dx²−y² − (dxz + dyz)/2 − dz² is +0.03, with z along the axis of Vzz. These counts move charge from anions to cations, so they compare only between sites with like neighbours, and to about 0.03 electron. A positive imbalance makes Vzz more positive, but uneven p orbitals, which aren't counted, often outweigh it.", "The isomer shift is against Ir metal, from the density at the nucleus by a straight line that is fitted to the measured shifts of 7 sites. So few sites make the known error itself unsure, and five of them are complex ions, which we calculated in salts of our own choice.", "The remaining notes are on the crystal's structure and ground state.", "The crystal's relaxation began in space group P-4m2 with 8 atoms in the primitive cell, and didn't keep that symmetry."]}, "run_times": {"this_property": ["r²SCAN single point with electric field gradients (16 atoms, 864 k-points, spin-polarised): 4.5 min on 16 vCPUs (Intel Xeon).", "r²SCAN single point with electric field gradients on a coarser k-mesh as a check (16 atoms, 396 k-points, spin-polarised): 2.9 min on 16 vCPUs (Intel Xeon).", "r²SCAN single point (16 atoms, 396 k-points, spin-polarised): 90 s on 16 vCPUs (AMD EPYC).", "Together these used 2.3 vCPU-hours."]}}